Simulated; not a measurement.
{"formula": "SnS2", "space_group": "P6_3mc", "property": "lattice thermal conductivity", "of": {"temperature_K": 300}, "method": {"name": "the phonons' Boltzmann equation with three-phonon, four-phonon and isotope scattering, and wave-like tunnelling between branches, on forces from r²SCAN+rVV10", "program": "The DFT code, phono3py 4.13 and FourPhonon 1.3, with our own scripts for the force constants", "known_error": "In our test of r²SCAN+rVV10 near 300 K on 14 crystals of layers or chains, and none of molecules, it was typically a factor of 1.4 from the measured value, and mostly too high."}, "notes": ["The conductivity is a mean over directions, for the perfect lattice as it is at 0 K, whether or not that survives to this temperature.", "The force constants were fitted to the forces in 124 randomly displaced supercells, with Born charges found by perturbation theory with r²SCAN.", "Across weak bonds the value is the least sure: in three layered crystals, other random supercells moved it by 11 to 24%, and the ratio of the best direction to the worst by up to 37%.", "The strongest bonds set the cubic forces' share, which says little of a loosely held atom.", "The carriers' medians are weighted by the heat that each mode carries, and that of the free path needn't be the product of the other two. These medians follow whichever modes still carry the heat, so more scattering can raise them.", "The carriers' speed along a direction is only its part that way, and the figures that name no direction are of the mean.", "Branches are counted from the lowest at each wavevector.", "The phonons' mesh has 1,805 wavevectors, and a listed mode's share of the heat is that of all its equivalent wavevectors together. The modes nearest Γ also stand for the longer waves that the mesh misses, so their shares, and those of the lowest frequencies, depend on the mesh.", "Tunnelling between branches is in the conductivity, and is left out of the shares of the heat and of the medians.", "The grains' walls are taken to scatter every phonon. The values by axis within one grain have the bulk crystal's tunnelling.", "An element's sites are numbered in the order in which the structure lists them.", "Wavevectors q are in the reciprocal axes of the conventional cell.", "The values leave out spin–orbit coupling.", "The remaining notes are on the crystal's structure and ground state.", "The gap in r²SCAN+rVV10 is typically 20 to 30% too narrow, by our tests."], "values": {"conductivity_W_per_m_K": 11, "conductivity_by_axis_W_per_m_K": {"a": 16, "b": 16, "c": 1.9}, "isotopically_pure_conductivity_W_per_m_K": 11, "conductivity_in_100_nm_grains_W_per_m_K": 6.5, "conductivity_by_axis_within_one_100_nm_grain_W_per_m_K": {"a": 9.4, "b": 9.4, "c": 0.87}, "frequency_below_which_heat_is_carried_in_100_nm_grains_cm-1": {"50%": 77, "90%": 154}, "percent_of_heat_by_the_lowest_three_branches_in_100_nm_grains": 37, "lattice_thermal_diffusivity_mm2_per_s": 6.9, "isochoric_heat_capacity_MJ_per_m3_K": 1.63, "heat_carriers": {"median_free_path_nm": 62, "median_speed_km_per_s": 3.0, "median_lifetime_ps": 16, "percent_of_heat_capacity_that_carries_half_the_heat": 2.4}, "heat_carriers_along_the_best_direction": {"median_speed_km_per_s": 2.5, "median_lifetime_ps": 16, "percent_of_heat_capacity_that_carries_half_the_heat": 1.5}, "heat_carriers_along_the_worst_direction": {"median_speed_km_per_s": 1.5, "median_lifetime_ps": 57, "percent_of_heat_capacity_that_carries_half_the_heat": 0.15}, "frequency_below_which_heat_is_carried_cm-1": {"50%": 55, "90%": 131}, "percent_of_heat_by_frequency_cm-1": {"0 to 20": 6, "20 to 40": 30, "40 to 60": 18, "60 to 80": 18, "80 to 100": 7, "100 to 120": 9, "120 to 140": 5, "140 to 160": 3, "160 to 180": 1, "over 180": 5}, "percent_of_heat_by_branch": {"1": 12, "2": 11, "3": 17, "4": 17, "5": 23, "6": 16, "7 to 18": 5}, "modes_that_carry_the_most_heat": [{"branch": 4, "at": "q = (1/19, 0, 1/5)", "equivalent_wavevectors": 12, "frequency_cm-1": 32, "speed_km_per_s": 5.2, "lifetime_ps": 84, "percent_of_heat": 6.5}, {"branch": 3, "at": "q = (1/19, 0, 0)", "equivalent_wavevectors": 6, "frequency_cm-1": 31, "speed_km_per_s": 5.5, "lifetime_ps": 100, "percent_of_heat": 4.7}, {"branch": 5, "at": "q = (1/19, 0, 2/5)", "equivalent_wavevectors": 12, "frequency_cm-1": 36, "speed_km_per_s": 4.4, "lifetime_ps": 48, "percent_of_heat": 2.3}, {"branch": 2, "at": "q = (1/19, 0, 1/5)", "equivalent_wavevectors": 12, "frequency_cm-1": 20, "speed_km_per_s": 3.0, "lifetime_ps": 76, "percent_of_heat": 2.1}, {"branch": 5, "at": "q = (1/19, 1/19, 1/5)", "equivalent_wavevectors": 12, "frequency_cm-1": 53, "speed_km_per_s": 5.1, "lifetime_ps": 31, "percent_of_heat": 1.9}, {"branch": 2, "at": "q = (1/19, 0, 0)", "equivalent_wavevectors": 6, "frequency_cm-1": 18, "speed_km_per_s": 3.3, "lifetime_ps": 110, "percent_of_heat": 1.8}, {"branch": 5, "at": "q = (2/19, 0, 1/5)", "equivalent_wavevectors": 12, "frequency_cm-1": 61, "speed_km_per_s": 5.1, "lifetime_ps": 24, "percent_of_heat": 1.4}, {"branch": 5, "at": "q = (1/19, 1/19, 2/5)", "equivalent_wavevectors": 12, "frequency_cm-1": 54, "speed_km_per_s": 4.8, "lifetime_ps": 26, "percent_of_heat": 1.4}], "heat_capacity_weighted_anharmonic_linewidth_percent_of_frequency": 1.8, "cubic_forces_at_classical_thermal_displacements_percent_of_harmonic": 15, "four_phonon_percent_of_heat_carrying_phonons_scattering": 4, "tunnelling_percent_of_conductivity": 1}, "measured": ["Measured on SnS2 (P-3m1): thermal conductivity 3.45 W/(m K) (nanostructure, 16 nm, in the basal plane, 295 K, microfabricated thermoelectric measurement platform)."], "structure": {"cell": {"a": 3.661, "c": 11.943}, "sites": [["Sn", "2b", "1/3", "2/3", 0], ["S", "2a", 0, 0, 0.1227], ["S", "2b", "1/3", "2/3", 0.3774]], "relaxed_in": "r²SCAN+rVV10", "starting_structure": "a calculated one from the Materials Project"}, "ground_state": {"method": "r²SCAN+rVV10", "program": "dft", "energy_above_hull_meV_per_atom": 0, "magnetic_order": "none"}, "notes_on_the_results": {"notes": ["The conductivity would be 5% higher without four-phonon scattering, and 10% lower in the relaxation-time approximation.", "Our own correction for the longest sound waves, which phono3py's mesh samples poorly, gives 8% of the conductivity.", "By the fitted force constants, the lowest optical mode at Γ is 26 cm⁻¹, moving the atoms mostly perpendicular to c, with 68% of its kinetic energy on Sn and 32% on S (17% on S1 and 16% on S2); and the lowest mode of the waves that double the cell, at A, is 18 cm⁻¹, moving the atoms mostly perpendicular to c, with 66% of its kinetic energy on Sn and 34% on S (17% on S1 and 16% on S2). Under 40 cm⁻¹ the fit can be off by tens of cm⁻¹, and can hide a weak instability.", "A separate calculation of its harmonic spectrum, by frozen waves, found no imaginary mode at its own wavevectors."]}, "run_times": {"this_property": ["Drawing of randomly displaced supercells: 1 s on 4 vCPUs (Intel Xeon).", "r²SCAN+rVV10 single point, 98 runs: from 6 s (30 atoms, 12 k-points) to 18 s (30 atoms, 24 k-points) on 16 vCPUs (AMD EPYC), summing to 16 min.", "r²SCAN+rVV10 single point, 30 runs (18 atoms): from 8 s (18 k-points) to 18 s (20 k-points) on 4 vCPUs (AMD EPYC), summing to 6.3 min.", "r²SCAN DFPT permittivity and Born charges with their ground state (6 atoms, 192 k-points, further k-points of its own for the field's response): 1.7 min on 4 vCPUs (Intel Xeon).", "phono3py and FourPhonon, phonon Boltzmann transport with three-phonon scattering and randomly sampled four-phonon processes, after a fit of force constants to given forces (6 atoms, 1,805 three-phonon q-points): 3.5 min on 16 vCPUs (AMD EPYC).", "Together these used 5.6 vCPU-hours."]}}